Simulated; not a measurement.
{"layers_of": "C2H5", "formula": "C2H5", "series": "Only the coverage changes.", "face": "Co(0001)", "about": "Part of a network of reactions for the thermal atomic layer deposition of Co on itself. The slab was cut from the crystal at rev-vdW-DF2's lattice (a = 2.478, c = 4.003 Å), and is 6.0 Å thick, with its lowest 50% of atoms held. It's a magnet in rev-vdW-DF2, with up to 1.7 μB on an atom, and the learned potentials that proposed its structures take no spin. In rev-vdW-DF2's tests of this slab with Cl, CO and an adatom, a finer k-mesh than the energies' moved an energy of adsorption by up to 0.02 eV (1.2%), a wider cell (where the site was the same) by 0.01 eV (0.7%), and more held layers by 0.02 eV (0.9%), where the percentages are of those energies' mean size. r²SCAN+rVV10 makes the clean slab a stronger magnet than rev-vdW-DF2 does (1.80 μB an atom against 1.67), and can stand apart on it: counted from CH₄ and H₂, it puts a C atom 0.67 eV higher, against at most 0.13 on the pure metals without spin.", "method": "Plane-wave PAW DFT in our DFT code. rev-vdW-DF2 made the structures and vibrations, from starts that learned potentials proposed, and r²SCAN+rVV10, optB88-vdW and RPBE are single points on those structures. optB88-vdW is close kin to rev-vdW-DF2, so their agreement shows little. RPBE has no dispersion, so it binds large fragments too weakly, to the slab and to each other. A star marks what is adsorbed. Energies are electronic, with no zero-point energy unless they say so. PET-MAD ran with D3 dispersion. The slab is Co64, with its lowest 32 atoms held, in a cell of 0.85 nm² by 22.5 Å, with a dipole correction. Its k-mesh is 2×2 shifted for structures and 3×3 shifted for energies, which are extrapolated from a Gaussian smearing of 0.2 eV. Each energy had a search for lower electronic states. rev-vdW-DF2's also tested for a magnet, and the other methods have spin only where it found one. Each layer is the lowest that was found with every copy whole and touching the slab, and with no atom of the slab over about 1.8 Å from its site. It has to repeat with the cell, so an order that doesn't fit is missed. Copies may not come within bonding distance, of about 1.25 single bonds, except by metal, Si or B atoms, or as bare P. Nothing here tests a layer against breaking up, or against a compound of the film.", "known_errors": ["Against 9 binding energies of H, O and small molecules on Ru, Rh and Ir, derived from measurements, the mean absolute error was 0.33 eV (29% of the mean size) in rev-vdW-DF2, 0.49 (43%) in r²SCAN+rVV10, 0.33 (29%) in optB88-vdW and 0.29 (25%) in RPBE. In rev-vdW-DF2, all of them were too strong. RPBE's error is mostly that of NH₃ and two alkanes, which it binds too weakly or not at all. In rev-vdW-DF2, 7 differences between them of over 0.2 eV (0.61 on average) were 25% off, and 100% had the right sign. So rev-vdW-DF2 missed our pass mark (0.2 eV and 25%, with differences under 50% off and 85% right in sign). Trends between faces are barely tested. No measured case had a halogen, a precursor or a large ligand, or was on Mo or a compound.", "Against the 7 densest layers seen in vacuum on Ru and Rh, the mean absolute error was 0.10 of a layer (17% of the mean size) in rev-vdW-DF2, 0.14 (23%) in r²SCAN+rVV10, 0.10 (17%) in optB88-vdW and 0.08 (14%) in RPBE. Ours end where one more molecule binds by under 30 kT, partly at assumed temperatures, and Cl's and Br's were 56% and 31% too dense in rev-vdW-DF2, though slow sticking may limit the measured ones. Against 2 measured falls of binding with coverage on Ru, the mean absolute error was 0.18 eV (41% of the mean size) in rev-vdW-DF2, 0.15 (34%) in r²SCAN+rVV10, 0.18 (40%) in optB88-vdW and 0.07 (16%) in RPBE. So rev-vdW-DF2 met our pass mark (20% in the layers, and 0.2 eV and 50% in the falls). No measured case was of a large ligand, or on Mo or a compound.", "For 42 random fragments and faces, a search twice as long from another seed differed by 0.010 eV a copy on average over 216 counts (4% of their mean change with coverage), and 0.24 at worst, where no atom of the slab had moved by over 0.8 Å. Where one had, it was 0.037 eV a copy on average over 69 counts (11% of their mean change with coverage), and 0.23 at worst.", "In 54 random cases with no spin in the narrower cells, VASP's r²SCAN+rVV10 gave the changes in a copy's mean energy with coverage within 0.011 eV of this program's on average (2.4% of their mean size), and 0.05 eV at worst."], "search": "At each count the learned potential PET-MAD began 64 to 96 relaxations, of ordered and random arrangements and of changes to the lowest. Another learned potential also ranked the lowest, with short anneals. DFT relaxed up to 5 of each count, and a lower one may exist.", "reaction": "2 CH4(g) → C2H5* + 1.5 H2(g)", "how_to_read": "A further copy's energy is the mean for those added since the row before. Structures have z from the clean slab's highest atom, and leave out H. Distances between copies leave out H.", "clean_face_in_rev-vdW-DF2": {"sides_Å": [[9.91, 0.0], [-4.96, 8.58]], "repeats_of_its_smallest_cell": 16, "work_function_eV": 5.21, "highest_atoms_Å": "Co 0.00 1.43 -1.94; Co -1.24 3.57 -1.94; Co -2.48 5.72 -1.94; Co -3.72 7.87 -1.94; Co 2.48 1.43 -1.94; Co 1.24 3.57 -1.94; Co 0.00 5.72 -1.94; Co -1.24 7.87 -1.94; Co 4.96 1.43 -1.94; Co 3.72 3.57 -1.94; Co 2.48 5.72 -1.94; Co 1.24 7.87 -1.94; Co 7.44 1.43 -1.94; Co 6.20 3.58 -1.94; Co 4.96 5.72 -1.94; Co 3.72 7.87 -1.94; Co 1.24 0.71 0.00; Co 0.00 2.86 0.00; Co -1.24 5.01 0.00; Co -2.48 7.15 0.00; Co 3.72 0.72 0.00; Co 2.47 2.86 0.00; Co 1.24 5.01 0.00; Co 0.00 7.15 0.00; Co 6.19 0.71 0.00; Co 4.95 2.86 0.00; Co 3.72 5.01 0.00; Co 2.48 7.15 0.00; Co 8.67 0.71 0.00; Co 7.43 2.86 0.00; Co 6.19 5.01 0.00; Co 4.95 7.15 0.00"}, "layers": [{"copies": 1, "per_nm²": 1.2, "each_further_copy_eV": {"rev-vdW-DF2": 1.0, "r²SCAN+rVV10": 0.92, "optB88-vdW": 1.09, "RPBE": 1.99, "range": "1.07 eV, 86% of their mean size (0.17 eV without RPBE)", "signs": "agree"}, "in_rev-vdW-DF2": {"copies_by_their_bonds": {"C to 1 Co; C to 3 Co": 1}, "bonds_to_the_slab_Å": {"C–Co": "2.15 to 2.34"}, "mean_bader_charge_e": -0.31, "work_function_eV": 4.42, "moment_of_the_cell_μB": {"clean": 106.89, "with_it": 106.32}, "largest_move_of_a_slab_atom_Å": 0.14, "structure_Å": "C 2.40 1.47 1.66; C 3.52 0.83 2.47"}}, {"copies": 2, "per_nm²": 2.4, "each_further_copy_eV": {"rev-vdW-DF2": 1.06, "r²SCAN+rVV10": 1.14, "optB88-vdW": 1.07, "RPBE": 1.91, "range": "0.85 eV, 66% of their mean size (0.08 eV without RPBE)", "signs": "agree"}, "mean_of_all_copies_eV": {"rev-vdW-DF2": 1.03, "r²SCAN+rVV10": 1.03, "optB88-vdW": 1.08, "RPBE": 1.95}, "in_rev-vdW-DF2": {"copies_by_their_bonds": {"C to 3 Co": 2}, "bonds_to_the_slab_Å": {"C–Co": "2.13 to 2.19"}, "to_the_nearest_other_copy_Å": "4.26", "mean_bader_charge_e": -0.35, "work_function_eV": 4.16, "moment_of_the_cell_μB": {"clean": 106.89, "with_it": 105.85}, "largest_move_of_a_slab_atom_Å": 0.07, "structure_Å": "C 1.25 6.45 1.67; C 2.15 6.99 2.80; C 0.01 1.41 1.67; C 0.92 0.87 2.80"}}, {"copies": 3, "per_nm²": 3.5, "each_further_copy_eV": {"rev-vdW-DF2": 1.09, "r²SCAN+rVV10": 1.13, "optB88-vdW": 1.11, "RPBE": 2.08, "range": "0.99 eV, 73% of their mean size (0.04 eV without RPBE)", "signs": "agree"}, "mean_of_all_copies_eV": {"rev-vdW-DF2": 1.05, "r²SCAN+rVV10": 1.06, "optB88-vdW": 1.09, "RPBE": 1.99}, "in_rev-vdW-DF2": {"copies_by_their_bonds": {"C to 3 Co": 3}, "bonds_to_the_slab_Å": {"C–Co": "2.11 to 2.21"}, "to_the_nearest_other_copy_Å": "3.87 to 4.21", "mean_bader_charge_e": -0.36, "work_function_eV": 3.85, "moment_of_the_cell_μB": {"clean": 106.89, "with_it": 105.36}, "largest_move_of_a_slab_atom_Å": 0.07, "structure_Å": "C 1.28 6.46 1.67; C 2.17 7.00 2.82; C -1.28 3.56 1.69; C -2.19 3.04 2.82; C 3.73 2.13 1.67; C 3.76 1.09 2.81"}}, {"copies": 4, "per_nm²": 4.7, "each_further_copy_eV": {"rev-vdW-DF2": 1.12, "r²SCAN+rVV10": 1.32, "optB88-vdW": 1.14, "RPBE": 2.22, "range": "1.10 eV, 76% of their mean size (0.20 eV without RPBE)", "signs": "agree"}, "mean_of_all_copies_eV": {"rev-vdW-DF2": 1.07, "r²SCAN+rVV10": 1.13, "optB88-vdW": 1.1, "RPBE": 2.05}, "in_rev-vdW-DF2": {"copies_by_their_bonds": {"C to 3 Co": 4}, "bonds_to_the_slab_Å": {"C–Co": "2.11 to 2.20"}, "to_the_nearest_other_copy_Å": "4.28", "mean_bader_charge_e": -0.38, "work_function_eV": 3.58, "moment_of_the_cell_μB": {"clean": 106.89, "with_it": 104.4}, "largest_move_of_a_slab_atom_Å": 0.08, "structure_Å": "C 3.71 6.43 1.66; C 3.69 5.43 2.84; C -3.73 10.72 1.66; C -3.74 9.73 2.84; C -1.24 6.45 1.66; C -0.38 6.97 2.84; C 6.20 2.16 1.66; C 7.05 2.67 2.84"}}, {"copies": 5, "per_nm²": 5.9, "each_further_copy_eV": {"rev-vdW-DF2": 1.8, "r²SCAN+rVV10": 1.63, "optB88-vdW": 1.81, "RPBE": 3.03, "range": "1.40 eV, 68% of their mean size (0.18 eV without RPBE)", "signs": "agree"}, "mean_of_all_copies_eV": {"rev-vdW-DF2": 1.22, "r²SCAN+rVV10": 1.23, "optB88-vdW": 1.25, "RPBE": 2.25}, "in_rev-vdW-DF2": {"copies_by_their_bonds": {"C to 3 Co": 2, "C to 3 Co; H to 1 Co": 2, "C to 2 Co": 1}, "bonds_to_the_slab_Å": {"C–Co": "2.07 to 2.29", "H–Co": "1.73 to 1.82"}, "to_the_nearest_other_copy_Å": "3.21 to 3.66", "mean_bader_charge_e": -0.38, "work_function_eV": 3.51, "moment_of_the_cell_μB": {"clean": 106.89, "with_it": 104.83}, "largest_move_of_a_slab_atom_Å": 0.22, "structure_Å": "C 1.32 7.84 1.68; C 2.22 7.38 2.84; C 6.16 3.21 1.71; C 5.37 2.75 2.94; C 2.42 1.49 1.65; C 1.61 1.14 2.92; C 0.02 4.33 1.68; C -0.75 4.85 2.90; C 6.03 6.61 1.70; C 5.62 6.06 3.08"}}, {"copies": 7, "per_nm²": 8.2, "each_further_copy_eV": {"rev-vdW-DF2": 2.24, "r²SCAN+rVV10": 2.3, "optB88-vdW": 2.21, "RPBE": 3.61, "range": "1.40 eV, 54% of their mean size (0.09 eV without RPBE)", "signs": "agree"}, "mean_of_all_copies_eV": {"rev-vdW-DF2": 1.51, "r²SCAN+rVV10": 1.53, "optB88-vdW": 1.52, "RPBE": 2.64}, "in_rev-vdW-DF2": {"copies_by_their_bonds": {"C to 2 Co; H to 1 Co": 3, "C to 1 Co": 1, "C to 3 Co; H to 1 Co (×2)": 1, "C to 3 Co; H to 1 Co": 1, "C to 3 Co": 1}, "bonds_to_the_slab_Å": {"C–Co": "2.02 to 2.34", "H–Co": "1.76 to 1.82"}, "to_the_nearest_other_copy_Å": "3.16 to 3.32", "mean_bader_charge_e": -0.35, "work_function_eV": 3.52, "moment_of_the_cell_μB": {"clean": 106.89, "with_it": 104.85}, "largest_move_of_a_slab_atom_Å": 0.22, "structure_Å": "C 4.03 0.66 2.22; C 4.05 1.67 3.36; C 0.83 -0.46 1.71; C 0.68 0.35 3.01; C 1.22 3.28 1.66; C 1.19 3.87 3.09; C 1.40 6.68 1.67; C 2.12 7.13 2.95; C 4.72 4.44 1.75; C 5.04 5.01 3.15; C 7.50 1.56 1.63; C 7.67 2.43 2.88; C -2.00 5.63 1.78; C -1.72 6.16 3.20"}}, {"copies": 8, "per_nm²": 9.4, "each_further_copy_eV": {"rev-vdW-DF2": 3.86, "r²SCAN+rVV10": 3.5, "optB88-vdW": 4.0, "RPBE": 5.56, "range": "2.06 eV, 49% of their mean size (0.50 eV without RPBE)", "signs": "agree"}, "mean_of_all_copies_eV": {"rev-vdW-DF2": 1.8, "r²SCAN+rVV10": 1.78, "optB88-vdW": 1.83, "RPBE": 3.0}, "in_rev-vdW-DF2": {"copies_by_their_bonds": {"C to 3 Co; H to 1 Co": 8}, "bonds_to_the_slab_Å": {"C–Co": "2.13 to 2.37", "H–Co": "1.76"}, "to_the_nearest_other_copy_Å": "3.06", "mean_bader_charge_e": -0.38, "work_function_eV": 3.29, "moment_of_the_cell_μB": {"clean": 106.89, "with_it": 105.73}, "largest_move_of_a_slab_atom_Å": 0.22, "structure_Å": "C 3.37 7.78 1.73; C 3.19 8.38 3.14; C 5.84 3.49 1.73; C 5.67 4.09 3.14; C 2.13 1.34 1.73; C 1.95 1.94 3.14; C -0.35 5.63 1.73; C -0.53 6.23 3.14; C -3.46 6.70 1.73; C -3.89 7.15 3.14; C -0.98 2.40 1.74; C -1.42 2.86 3.14; C 5.21 0.26 1.74; C 4.78 0.71 3.14; C 2.74 4.55 1.73; C 2.30 5.00 3.14"}}, {"copies": 9, "per_nm²": 10.6, "each_further_copy_eV": {"rev-vdW-DF2": 5.6, "r²SCAN+rVV10": 6.02, "optB88-vdW": 5.53, "RPBE": 7.29, "range": "1.76 eV, 29% of their mean size (0.49 eV without RPBE)", "signs": "agree"}, "mean_of_all_copies_eV": {"rev-vdW-DF2": 2.22, "r²SCAN+rVV10": 2.25, "optB88-vdW": 2.24, "RPBE": 3.48}, "in_rev-vdW-DF2": {"copies_by_their_bonds": {"C to 1 Co": 4, "C to 2 Co": 2, "C to 2 Co; H to 1 Co": 2, "C to 3 Co": 1}, "bonds_to_the_slab_Å": {"C–Co": "1.99 to 2.34", "H–Co": "1.81 to 1.83"}, "to_the_nearest_other_copy_Å": "2.96 to 3.06", "mean_bader_charge_e": -0.32, "work_function_eV": 3.61, "moment_of_the_cell_μB": {"clean": 106.89, "with_it": 104.86}, "largest_move_of_a_slab_atom_Å": 0.2, "structure_Å": "C 3.92 7.80 1.85; C 4.22 8.31 3.28; C -2.87 7.91 1.88; C -2.16 7.94 3.24; C -1.27 5.08 1.99; C -0.45 5.05 3.26; C 3.81 2.23 1.74; C 4.44 2.25 3.15; C 0.44 8.04 1.84; C 1.14 7.98 3.21; C 5.52 4.83 1.89; C 5.85 5.44 3.26; C 7.26 1.98 1.82; C 7.54 2.56 3.22; C 0.47 2.09 1.84; C 1.20 2.20 3.18; C 2.22 5.15 1.83; C 2.79 5.10 3.25"}}], "denser_layers": "The search stopped once further copies bound over 3.5 eV more weakly than a lone one on PET-MAD. Beyond 8 in the cell further copies bind over 3.5 eV more weakly than a lone one in rev-vdW-DF2, so those rows are forced packings. A real layer may saturate well before that.", "whether_the_methods_agree_on_further_copies": {"margin_eV": 0.05, "on_each_member's_sign": {"agree": 8, "disagree": 0}, "on_each_pair's_order": {"agree": 24, "disagree": 1, "too_close_to_tell": 3}}, "doubts": ["Some of these results are doubtful; see the notes after them."], "notes_on_the_results": {"doubts": ["The layer of 4 changes the cell's moment by -2.5 μB in rev-vdW-DF2, but by -0.1 in r²SCAN+rVV10, so their magnetic states may differ.", "The layer of 5 changes the cell's moment by -2.1 μB in rev-vdW-DF2, but by +0.2 in r²SCAN+rVV10, so their magnetic states may differ.", "The layer of 7 changes the cell's moment by -2.0 μB in rev-vdW-DF2, but by +0.8 in r²SCAN+rVV10, so their magnetic states may differ.", "The layer of 8 changes the cell's moment by -1.2 μB in rev-vdW-DF2, but by +1.7 in r²SCAN+rVV10, so their magnetic states may differ.", "The layer of 9 changes the cell's moment by -2.0 μB in rev-vdW-DF2, but by +1.2 in r²SCAN+rVV10, so their magnetic states may differ."]}, "run_times": ["a search for a fragment's layers with the learned potential PET-MAD (127 atoms): 3,264 s on 16 vCPUs (Intel Xeon).", "anneals by molecular dynamics, and relaxations with a learned potential, and not DFT, 8 runs (71 to 127 atoms): 86 to 177 s each on one shared H100.", "relaxations with a learned potential, and not DFT, 8 runs (71 to 127 atoms): 2 to 3 s each on one shared H100.", "rev-vdW-DF2 relaxation of a slab in our DFT code, 35 runs (64 to 127 atoms): 82 to 1,074 s each on 16 vCPUs (AMD EPYC, Intel Xeon).", "rev-vdW-DF2 single point on a slab in our DFT code, with a search for lower electronic states, 7 runs (64 to 99 atoms): 136 to 581 s each on 16 vCPUs (AMD EPYC, Intel Xeon).", "r²SCAN+rVV10 single point on a slab in our DFT code, with a search for lower electronic states, 6 runs (64 to 99 atoms): 241 to 1,324 s each on 16 vCPUs (AMD EPYC, Intel Xeon).", "optB88-vdW single point on a slab in our DFT code, with a search for lower electronic states, 6 runs (64 to 99 atoms): 135 to 519 s each on 16 vCPUs (AMD EPYC, Intel Xeon).", "RPBE single point on a slab in our DFT code, with a search for lower electronic states, 6 runs (64 to 99 atoms): 111 to 507 s each on 16 vCPUs (AMD EPYC, Intel Xeon).", "rev-vdW-DF2 single point on a slab in our DFT code, with a search for lower electronic states, 3 runs (113 to 127 atoms): 128 to 321 s each on 32 vCPUs (Intel Xeon).", "r²SCAN+rVV10 single point on a slab in our DFT code, with a search for lower electronic states, 3 runs (113 to 127 atoms): 236 to 376 s each on 32 vCPUs (Intel Xeon).", "optB88-vdW single point on a slab in our DFT code, with a search for lower electronic states, 3 runs (113 to 127 atoms): 238 to 273 s each on 32 vCPUs (Intel Xeon).", "RPBE single point on a slab in our DFT code, with a search for lower electronic states, 3 runs (113 to 127 atoms): 105 to 190 s each on 32 vCPUs (Intel Xeon)."]}